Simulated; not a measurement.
{"formula": "CuNi2IrO6", "space_group": "P1", "property": "Mössbauer parameters", "of": {"nucleus": "193Ir"}, "method": {"name": "r²SCAN", "program": "dft", "known_error": "These runs use the DFT code's usual PAW data, as the ground state did."}, "notes": ["The hyperfine field rests on the calculated magnetic order, leaves out its orbital and dipolar parts, which can be as large, and isn't given as a value. It has hardly been tested at this nucleus, and may be several times off.", "Spin–orbit coupling is left out, which can move the gradients at and beside Ir. In our tests it moved some heavy elements' by next to nothing, and Bi's in Bi₂Se₃ by over half.", "The gradients are those of the magnetic state, whose order, uneven filling of the orbitals or slight distortion can give a site a gradient or an asymmetry that the structure's symmetry forbids.", "The gradient at Ir depends on how its open d shell is filled, which spin–orbit coupling, left out here, can change. In our tests on four salts of Fe with nearly degenerate d orbitals, the splittings were mostly 1.6 to 3 times too large.", "Where the asymmetry is near 1, the signs and Vzz's axis say little.", "The remaining notes are on the crystal's structure and ground state.", "The magnetic orders were compared without spin–orbit coupling, which is strong on Ir, and can change which is lowest.", "r²SCAN+U can choose the wrong magnetic order, or give one to a crystal that really has none.", "Where Cu is beyond divalent, the gap and the moments can be false: r²SCAN with a U gave both to LaCuO₃, whose films are paramagnetic metals (Wang et al., arXiv:2504.07369, 2025).", "With a U, an order of the d orbitals can distort a crystal far more than it really does."], "caution": "The crystal's structure or ground state is in some doubt; see the notes after the results.", "values": {"sites": {"Ir": {"isomer_shift_mm_per_s": 0.22, "quadrupole_splitting_mm_per_s": -2.29, "Vzz_1e21_V_per_m2": -13.4, "asymmetry": 0.82, "Vzz_axis": "towards a neighbouring O", "contact_hyperfine_field_T": null}}}, "structure": {"cell": {"a": 4.964, "b": 5.099, "c": 5.31, "alpha": 63, "beta": 89.52, "gamma": 61.62}, "sites": [["Cu", "1a", 0, 0, 0], ["Ni", "1a", 0.2064, 0.5817, 0.6106], ["Ni", "1a", 0.7201, 0.5671, 0.1282], ["Ir", "1a", 0.5143, 0.9731, 0.5291], ["O", "1a", 0.1284, 0.0863, 0.3137], ["O", "1a", 0.307, 0.0863, 0.8129], ["O", "1a", 0.4443, 0.4242, 0.3409], ["O", "1a", 0.5915, 0.512, 0.7993], ["O", "1a", 0.7977, 0.7946, 0.3153], ["O", "1a", 0.9076, 0.7863, 0.8135]], "relaxed_in": "r²SCAN+U (U = 3 eV on Cu and 2.4 eV on Ni)", "starting_structure": "a calculated one from the Alexandria database"}, "ground_state": {"method": "r²SCAN+U", "program": "dft", "energy_above_hull_meV_per_atom": 67, "magnetic_order": "ferrimagnetic"}, "notes_on_the_results": {"notes": ["The parameters are for atoms at rest. Velocities are for the γ ray of 73 keV. They are calculated without the U, on the structure and in the magnetic order that r²SCAN+U gave. The splitting has the sign of eQVzz, for the ground level's tabulated quadrupole moment Q of +751 mb (Stone, IAEA, INDC(NDS)-0833, 2021).", "At Ir the calculation gives a contact hyperfine field of +59.1 T, counted as positive along the crystal's net spin moment.", "By Löwdin's projections in the DFT code, Ir's d orbitals hold 6.72 electrons, and dxy + dx²−y² − (dxz + dyz)/2 − dz² is −0.02, with z along the axis of Vzz. These counts move charge from anions to cations, so they compare only between sites with like neighbours, and to about 0.03 electron. A positive imbalance makes Vzz more positive, but uneven p orbitals, which aren't counted, often outweigh it.", "The isomer shift is against Ir metal, from the density at the nucleus by a straight line that is fitted to the measured shifts of 7 sites. So few sites make the known error itself unsure, and five of them are complex ions, which we calculated in salts of our own choice.", "The remaining notes are on the crystal's structure and ground state.", "The crystal's relaxation began in space group R3 with 10 atoms in the primitive cell, and didn't keep that symmetry.", "The electrons with a U may settle in several states, and this is the lowest that a search found in this cell.", "The crystal has moments on Ir, which has no U, and in our tests on such compounds so narrow a gap in r²SCAN+U was typically a seventh of HSE06's."]}, "run_times": {"this_property": ["r²SCAN single point with electric field gradients (10 atoms, 4,080 k-points, spin-polarised): 4.6 min on 16 vCPUs (Intel Xeon).", "r²SCAN single point with electric field gradients on a coarser k-mesh as a check (10 atoms, 2,028 k-points, spin-polarised): 6.7 min on 16 vCPUs (Intel Xeon).", "r²SCAN single point (10 atoms, 100 k-points, spin-polarised): 64 s on 4 vCPUs (AMD EPYC).", "r²SCAN single point, 2 runs (10 atoms, 900 k-points, spin-polarised): 2.2 to 2.9 min each on 16 vCPUs (AMD EPYC).", "Together these used 4.4 vCPU-hours."]}}